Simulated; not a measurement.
{"formula": "CaBiVO5", "space_group": "P2_1/c", "property": "effective masses", "method": {"name": "r²SCAN without spin–orbit coupling or phonons, as the bare bands' conductivity masses, averaged over each edge's carriers at 300 K", "program": "The DFT code and BoltzTraP2 26.3.1"}, "notes": ["A carrier's mass is the harmonic mean over directions.", "The distance to the next band is the least at one k-point, among the states within 0.1 eV of the edge.", "Spin–orbit coupling on its heavy atoms can change the masses markedly.", "Coordinates of k are in the reciprocal axes of the conventional cell.", "The remaining notes are on the crystal's structure and ground state.", "With spin–orbit coupling a gap in r²SCAN is usually too narrow, so it needn't be nearer the real one than the gap without."], "caution": "Some of these results are doubtful; see the notes after them.", "structure": {"cell": {"a": 5.708, "b": 11.815, "c": 8.127, "beta": 109.83}, "sites": [["Ca", "4e", 0.0469, 0.0898, 0.1883], ["Bi", "4e", 0.4597, 0.0917, 0.8295], ["V", "4e", 0.3296, 0.6449, 0.0231], ["O", "4e", 0.1863, 0.7267, 0.5012], ["O", "4e", 0.2548, 0.5595, 0.1745], ["O", "4e", 0.2738, 0.0232, 0.0139], ["O", "4e", 0.2574, 0.5759, 0.8257], ["O", "4e", 0.3657, 0.1764, 0.405]], "relaxed_in": "r²SCAN", "starting_structure": "a calculated one from the Alexandria database"}, "values": {"electron_mass_mₑ": 7.6, "electron_masses_by_direction_mₑ": {"along b": 4.4, "at 2° from c": 8.6, "at 2° from the normal to the bc plane": 19}, "electron_density_of_states_mass_mₑ": 10, "effective_density_of_conduction_states_at_300_K_per_cm3": 7.9e+20, "conduction_bottom_at": "zone-boundary point k = (0.5, 0, 0)", "distance_to_the_next_conduction_band_eV": 0.0, "hole_mass_mₑ": 3.2, "hole_masses_by_direction_mₑ": {"at 7° from c": 1.5, "along b": 4.5, "at 7° from the normal to the bc plane": 20}, "hole_density_of_states_mass_mₑ": 5.6, "effective_density_of_valence_states_at_300_K_per_cm3": 3.3e+20, "valence_top_at": "near k = (0.04, 0, −0.43)", "distance_to_the_next_valence_band_eV": 0.0}, "ground_state": {"method": "r²SCAN", "program": "dft", "energy_above_hull_meV_per_atom": 28, "magnetic_order": "none"}, "notes_on_the_results": {"notes": ["The remaining notes are on the crystal's structure and ground state.", "The crystal lies 28 meV per atom above another structure of this formula, a measured one (COD 2002619) in space group Pbca.", "The ground state's band edges weren't searched for again with spin–orbit coupling, so its gap with that may be too wide.", "Without spin–orbit coupling, a wide gap in r²SCAN of an oxide of Bi is typically within about 10% of the measured edge of absorption."], "on_the_method": {"known_error": "We have no test on bands as narrow as its electrons' and holes', whose masses depend strongly on the functional, and whose real carriers often hop as small polarons."}}, "run_times": {"this_property": ["r²SCAN single point with band energies, 5 runs (32 atoms, 24 k-points): from 15 s (bands at 40 k-points) to 76 s (bands at 320 k-points) on 16 vCPUs (AMD EPYC), summing to 4.0 min.", "r²SCAN single point with band energies (32 atoms, 24 k-points, bands at 1 k-point): 22 s on 4 vCPUs (AMD EPYC).", "BoltzTraP2, band interpolation and Boltzmann transport (32 atoms, 12 bands, 491 irreducible k-points): 6 s on 4 vCPUs (AMD EPYC).", "Together these used 65 vCPU-minutes."]}}